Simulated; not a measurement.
{"formula": "Rb2KCeBr6", "space_group": "P2_1/c", "property": "magnetic ordering temperature, exchange couplings and magnons", "method": {"name": "r²SCAN+U (U = 1 eV on Ce) fit to collinear orders' energies, with a classical Monte Carlo", "program": "The DFT code and UppASD 6.0.2", "known_error": "Our tests had too few crystals with such spins to give its error."}, "notes": ["These values belong to the calculated collinear order, which may well not be the real one, and another order would have others.", "The couplings are from the energies of collinear orders, with the relaxed crystal held. 13 runs were made, in cells of up to 40 atoms. The k-meshes have 6 to 12 points.", "The remaining notes are on the crystal's structure and ground state.", "In our tests on UO₂, CeO₂ and CeF₃, the gap in r²SCAN+U was about 1 to 3 eV too narrow (against the measured gaps in Chen and Kaltsoyannis, J. Phys. Chem. C 126, 11426, 2022; Lukens et al., Chemical Science, 2023; and Itoh et al., Journal of Luminescence, 2009).", "r²SCAN+U can choose the wrong magnetic order, or give one to a crystal that really has none."], "caution": "Some of these results are doubtful; see the notes after them.", "structure": {"cell": {"a": 7.984, "b": 8.6, "c": 13.887, "beta": 123.78}, "sites": [["Rb", "4e", 0.2157, 0.0808, 0.7468], ["K", "2a", 0, 0, 0], ["Ce", "2d", 0.5, 0, 0.5], ["Br", "4e", 0.1482, 0.1811, 0.4456], ["Br", "4e", 0.2614, 0.7137, 0.4346], ["Br", "4e", 0.3833, 0.0437, 0.2622]], "relaxed_in": "r²SCAN+U (U = 1 eV on Ce)", "starting_structure": "a calculated one from the Alexandria database"}, "values": {"curie_temperature_K": null}, "ground_state": {"method": "r²SCAN+U", "program": "dft", "energy_above_hull_meV_per_atom": 16, "magnetic_order": "ferromagnetic", "kind_of_order_is_decided_in_this_method": false}, "notes_on_the_results": {"notes": ["The fit is too poor for any of the figures below to be given as a value. Such a misfit comes from couplings of more than two spins, from orbitals that are filled differently in different orders, or from longer couplings than could be fitted.", "They are fitted to E = −Σ J e·e over pairs of unit vectors, so a positive J favours parallel spins. There are 4 couplings, out to 8.6 Å, which take in those of longer bonds. Of the couplings, 1 is too small to tell from none, and taken as none. The fit misses the energies by 0.00 meV per spin, where those energies span 0.00 meV per spin. The spins are Ce 1.0 μB, by the orders' net moments. Spin–orbit coupling is left out, and the functional describes the f moments of Ce badly, so what follows may be far from the truth.", "No coupling reaches 0.01 meV, so its spins are as good as free, and there are no values.", "The remaining notes are on the crystal's structure and ground state.", "The magnetic order is undecided, since the lowest states are too close to rank with confidence. The spins lie 8.0 Å or more apart and hardly couple, so they would be paramagnetic at all but the lowest temperatures."]}, "run_times": {"this_property": ["r²SCAN+U single point, 12 runs (spin-polarised): from 25 s (20 atoms, 12 k-points) to 2.0 min (40 atoms, 8 k-points) on 16 vCPUs, summing to 14 min.", "r²SCAN+U single point (20 atoms, 12 k-points, spin-polarised): 83 s on 4 vCPUs (Intel Xeon).", "Together these used 3.9 vCPU-hours."]}}